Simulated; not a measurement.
{"material": "amorphous SiO₂/largely crystalline HfO₂ with an oxide layer of 50% Po and 50% Ta", "family": "dipole layers between amorphous silica and largely crystalline hafnia", "design": {"dopant": "Po", "codopant": "Ta", "share": 50}, "added_cations_1e14_per_cm2": {"Po": 3.63, "Ta": 3.63}, "method": "Learned potentials made this structure. NEP89 quenched the two films, and PET-MAD relaxed them, and then, with every mass set to 25 u, melted the middle of the stack at 5000 K, held it at 3200 K for 4.5 ps, cooled it to 1400 K in 9 ps and then to 100 K, and relaxed it. r²SCAN at 500 eV (PAW, Γ point, dipole correction) then relaxed it for up to 12 steps, towards 0.12 eV/Å. Atoms tagged 0 stayed where the potentials put them, and those tagged 2 moved as one body. The undoped stacks' and crystalline oxides' values were calculated beforehand in the DFT code, with the same PAW files. A threshold shift is the vacuum step of a blank, which is the same stack with a layer of HfO₂, less this stack's.", "check_against_measurements": "This method missed its check: for six elements, differences between mean shifts were 0.32 V off, where 0.25 was allowed and predicting no change gives 0.44. That supports a large change's direction, and not its size. The other quantities are unchecked. No measured shift was compared for Po.", "limits": "There is no silicon channel, gate metal or fixed charge, and the layer was put at the interface by hand. The potentials have no explicit long-range electrostatics. PET-MAD's energies favour large dipoles more than r²SCAN's do, so it probably exaggerates differences between layers. The slab's free faces can set its gap. The melt's height is fixed by an assumed volume for each oxide, which the added thickness mostly repeats.", "note": "This is one small glass. Its step scatters from glass to glass by 0.6 to 1.2 V, depending on the layer, so only the mean of many is a prediction. A state's shares are as the DFT code divides it among the atoms, and another division would give other shares.", "zero_of_the_shifts": "The blank only adds HfO₂ to HfO₂, which should shift nothing, yet its vacuum step lies 0.26 ± 0.05 V from that of the stack with no layer, for an unknown cause. So the zero of these shifts is unsure by about that much, and those from the blank were mostly more negative than the measured ones.", "threshold_shift_of_all_cells_V": {"mean": -0.796, "standard_error": 0.076, "cells": 125, "mean_from_the_stack_with_no_layer": -0.512}, "r2SCAN": {"vacuum_step_hafnia_less_silica_eV": -0.912, "slab_gap_eV": 2.924, "highest_filled_state_shares": {"O": 0.95, "Si": 0.0, "Hf": 0.05, "Ta": 0.0, "Po": 0.0}, "lowest_empty_state_shares": {"O": 0.44, "Si": 0.01, "Hf": 0.03, "Ta": 0.01, "Po": 0.51}, "threshold_shift_V": -0.707, "largest_force_left_eV_per_angstrom": 0.063, "dopants": {"Po": {"effective_coordination_number": 3.83, "oxygen_bond_angstrom": 2.082, "share_of_its_oxygens_on_Si": 0.4, "share_of_its_oxygens_on_Hf": 0.67}, "Ta": {"effective_coordination_number": 5.08, "oxygen_bond_angstrom": 1.95, "share_of_its_oxygens_on_Si": 0.15, "share_of_its_oxygens_on_Hf": 0.75}}, "Si_O_Si_bridges": 42, "oxygens_on_one_Si": 12, "O_O_bonds": 0}, "structure_from_the_learned_potentials": {"cell_angstrom": [10.5, 10.5, 30.0], "elements": "O O O O O O Si Si O Si Si O Si Si O O O Si O O O O O Si O Si O O O O O O Si O O Si Si Si O Si O O O O Si O O O Si O O Si Si Si O Si O O O Si O Si O O O Si O O O Si O O O Hf O Hf O O Hf O O O O O Hf Hf O O O O O O Hf O Hf O O O O Hf O O O O O O Hf Hf Hf Hf O O Hf O O O Hf Hf O O O Hf O O O Hf Hf Hf O Hf O O O Hf Hf O O Hf O O O O O Hf Ta O Po O Po O O O Ta O O O O Po O O O Ta Ta O O O O O Po O", "tags": "01001011010111000000111110000110010111011001010100001110001000111111111121122112221212221211211211112221111212112222212221212222212112111211211111111111111111111111111111", "positions_angstrom": [[6.141, 8.973, 7.53], [8.579, 2.272, 13.243], [9.391, 1.949, 9.289], [10.166, 5.298, 6.483], [0.854, 7.753, 10.129], [6.963, 2.756, 8.642], [8.344, 3.203, 9.404], [0.873, 9.873, 13.342], [1.742, 6.793, 5.711], [4.84, 8.683, 10.535], [8.683, 5.002, 7.09], [8.288, 10.179, 13.786], [8.06, 3.682, 12.54], [3.924, 9.668, 13.382], [5.403, 3.307, 6.684], [3.148, 7.397, 7.888], [1.824, 9.548, 8.212], [3.17, 6.574, 6.484], [3.683, 3.306, 8.662], [4.172, 9.455, 9.279], [4.258, 0.608, 13.914], [4.145, 4.612, 10.836], [8.891, 7.335, 11.028], [3.716, 3.092, 10.268], [4.331, 7.132, 10.438], [0.199, 6.823, 6.234], [8.494, 9.266, 6.806], [4.538, 7.1, 5.755], [6.724, 8.22, 5.234], [0.378, 3.442, 12.097], [0.947, 0.765, 12.461], [7.877, 6.436, 6.868], [0.592, 8.653, 8.8], [2.444, 2.634, 13.447], [10.077, 9.801, 9.283], [9.03, 0.419, 9.752], [10.463, 7.504, 11.466], [7.271, 7.249, 14.603], [7.638, 0.006, 9.044], [7.318, 7.312, 11.379], [6.498, 0.97, 12.389], [3.407, 5.007, 6.735], [8.854, 4.558, 8.663], [0.556, 6.167, 12.19], [5.357, 8.448, 6.172], [6.587, 4.004, 13.049], [4.016, 9.436, 6.514], [3.116, 2.158, 16.075], [8.147, 7.855, 6.024], [7.968, 3.675, 6.404], [6.979, 1.038, 6.696], [7.304, 10.127, 7.517], [1.508, 2.278, 12.19], [5.109, 5.737, 10.146], [6.468, 8.549, 10.729], [4.506, 4.257, 7.651], [0.11, 7.644, 7.636], [5.345, 5.358, 8.564], [7.171, 7.356, 13.004], [3.329, 9.028, 7.963], [9.567, 7.525, 5.256], [6.842, 2.643, 7.032], [8.099, 3.502, 10.945], [5.039, 10.279, 16.633], [4.241, 9.398, 11.827], [8.061, 0.801, 12.692], [2.292, 2.501, 10.778], [10.002, 3.576, 17.438], [6.583, 5.96, 10.823], [0.145, 4.794, 12.967], [0.079, 8.753, 12.471], [2.364, 9.278, 13.573], [10.297, 3.627, 24.764], [2.13, 6.602, 17.317], [2.489, 4.709, 16.735], [10.295, 10.317, 23.239], [5.046, 9.199, 22.951], [7.042, 5.651, 20.638], [6.726, 4.367, 19.06], [5.045, 6.477, 22.752], [5.046, 3.947, 22.942], [6.794, 3.628, 24.761], [8.208, 8.288, 19.888], [8.545, 9.202, 22.946], [4.955, 1.246, 20.555], [6.796, 5.066, 23.232], [10.298, 6.433, 24.704], [10.293, 1.184, 24.716], [8.541, 1.147, 16.311], [1.545, 9.197, 22.947], [10.424, 5.214, 21.089], [4.766, 8.563, 14.25], [1.545, 7.725, 24.336], [1.262, 7.935, 18.835], [1.607, 6.703, 20.65], [8.546, 3.952, 22.95], [10.419, 7.882, 20.942], [3.208, 7.871, 20.621], [3.471, 8.204, 17.667], [10.051, 9.385, 19.496], [5.053, 1.226, 22.755], [8.546, 6.479, 22.749], [3.293, 8.873, 24.766], [4.261, 2.101, 18.756], [3.156, 0.06, 21.06], [1.617, 2.893, 19.116], [5.115, 8.372, 16.457], [1.546, 2.478, 24.34], [8.872, 6.526, 20.701], [5.045, 7.726, 24.338], [3.338, 2.59, 21.003], [4.91, 10.021, 19.308], [10.298, 5.064, 23.232], [3.296, 6.43, 24.708], [1.55, 6.474, 22.75], [10.294, 8.874, 24.763], [3.296, 10.311, 23.238], [8.89, 9.887, 15.624], [6.795, 6.434, 24.707], [6.796, 8.875, 24.764], [8.547, 1.232, 22.755], [2.913, 9.265, 19.31], [1.548, 3.945, 22.946], [6.494, 2.559, 20.42], [3.297, 3.624, 24.763], [3.297, 5.063, 23.233], [8.545, 7.729, 24.334], [5.047, 2.48, 24.337], [3.298, 1.182, 24.707], [8.416, 1.647, 20.572], [1.542, 1.225, 22.758], [6.719, 10.471, 21.075], [9.644, 5.934, 18.849], [6.796, 10.317, 23.24], [4.878, 1.684, 16.829], [0.355, 6.483, 16.508], [4.037, 4.455, 14.52], [8.546, 2.479, 24.341], [6.614, 2.772, 17.618], [8.783, 0.411, 19.131], [6.8, 1.185, 24.715], [6.097, 2.258, 15.232], [10.305, 2.542, 20.669], [1.491, 1.394, 20.65], [9.103, 6.65, 17.075], [8.543, 3.547, 19.568], [6.127, 8.485, 20.06], [6.159, 7.856, 18.117], [7.884, 3.031, 16.035], [1.767, 5.361, 19.029], [3.078, 5.13, 21.092], [0.946, 4.638, 14.365], [2.476, 3.674, 15.18], [7.154, 8.596, 15.52], [4.746, 4.737, 18.846], [7.604, 5.348, 17.47], [1.32, 0.023, 19.113], [5.124, 2.33, 13.004], [9.029, 4.85, 13.101], [4.836, 2.122, 10.877], [9.23, 8.527, 17.335], [10.403, 3.978, 19.156], [3.236, 3.926, 19.612], [8.834, 0.393, 11.338], [10.325, 0.051, 21.164], [5.92, 6.424, 15.113], [3.396, 6.979, 15.642], [8.594, 6.545, 15.192], [4.241, 6.436, 13.909], [0.193, 9.974, 14.809]]}, "structure_after_r2SCAN": {"cell_angstrom": [10.5, 10.5, 30.0], "elements": "O O O O O O Si Si O Si Si O Si Si O O O Si O O O O O Si O Si O O O O O O Si O O Si Si Si O Si O O O O Si O O O Si O O Si Si Si O Si O O O Si O Si O O O Si O O O Si O O O Hf O Hf O O Hf O O O O O Hf Hf O O O O O O Hf O Hf O O O O Hf O O O O O O Hf Hf Hf Hf O O Hf O O O Hf Hf O O O Hf O O O Hf Hf Hf O Hf O O O Hf Hf O O Hf O O O O O Hf Ta O Po O Po O O O Ta O O O O Po O O O Ta Ta O O O O O Po O", "tags": "01001011010111000000111110000110010111011001010100001110001000111111111121122112221212221211211211112221111212112222212221212222212112111211211111111111111111111111111111", "positions_angstrom": [[6.141, 8.973, 7.53], [8.544, 2.303, 13.249], [9.391, 1.949, 9.289], [10.166, 5.298, 6.483], [0.851, 7.759, 10.135], [6.963, 2.756, 8.642], [8.345, 3.202, 9.4], [0.854, 9.899, 13.342], [1.742, 6.793, 5.711], [4.846, 8.685, 10.53], [8.683, 5.002, 7.09], [8.288, 10.197, 13.777], [8.021, 3.701, 12.527], [3.895, 9.721, 13.358], [5.403, 3.307, 6.684], [3.148, 7.397, 7.888], [1.824, 9.548, 8.212], [3.17, 6.574, 6.484], [3.683, 3.306, 8.662], [4.172, 9.455, 9.279], [4.168, 0.681, 13.85], [4.143, 4.618, 10.838], [8.884, 7.34, 11.051], [3.698, 3.102, 10.268], [4.331, 7.134, 10.448], [0.199, 6.823, 6.234], [8.494, 9.266, 6.806], [4.538, 7.1, 5.755], [6.724, 8.22, 5.234], [0.343, 3.471, 12.079], [0.931, 0.808, 12.484], [7.877, 6.436, 6.868], [0.592, 8.653, 8.8], [2.441, 2.719, 13.399], [10.077, 9.801, 9.283], [9.028, 0.42, 9.753], [10.456, 7.526, 11.473], [7.206, 7.261, 14.606], [7.638, 0.006, 9.044], [7.307, 7.314, 11.383], [6.472, 0.993, 12.416], [3.407, 5.007, 6.735], [8.854, 4.558, 8.663], [0.553, 6.197, 12.211], [5.357, 8.448, 6.172], [6.549, 4.029, 13.026], [4.016, 9.436, 6.514], [3.108, 2.239, 16.025], [8.147, 7.855, 6.024], [7.968, 3.675, 6.404], [6.979, 1.038, 6.696], [7.304, 10.127, 7.517], [1.485, 2.316, 12.172], [5.108, 5.739, 10.145], [6.472, 8.551, 10.714], [4.506, 4.257, 7.651], [0.11, 7.644, 7.636], [5.345, 5.358, 8.564], [7.11, 7.355, 13.004], [3.329, 9.028, 7.963], [9.567, 7.525, 5.256], [6.842, 2.643, 7.032], [8.072, 3.502, 10.936], [4.96, 10.348, 16.6], [4.244, 9.393, 11.822], [8.04, 0.826, 12.693], [2.257, 2.529, 10.754], [9.922, 3.632, 17.396], [6.582, 5.961, 10.818], [0.102, 4.819, 12.953], [0.055, 8.791, 12.46], [2.343, 9.285, 13.53], [10.229, 3.627, 24.741], [2.052, 6.65, 17.282], [2.48, 4.77, 16.704], [10.227, 10.318, 23.215], [4.978, 9.199, 22.928], [6.993, 5.653, 20.632], [6.66, 4.359, 19.089], [4.977, 6.477, 22.729], [4.978, 3.948, 22.919], [6.726, 3.628, 24.738], [8.139, 8.327, 19.92], [8.477, 9.203, 22.922], [4.894, 1.274, 20.542], [6.727, 5.066, 23.209], [10.23, 6.434, 24.68], [10.225, 1.184, 24.692], [8.534, 1.214, 16.243], [1.477, 9.198, 22.924], [10.357, 5.236, 21.054], [4.734, 8.648, 14.26], [1.477, 7.725, 24.312], [1.223, 7.973, 18.79], [1.552, 6.716, 20.634], [8.478, 3.952, 22.926], [10.374, 7.904, 20.905], [3.139, 7.9, 20.618], [3.52, 8.131, 17.721], [9.999, 9.405, 19.46], [4.985, 1.226, 22.731], [8.478, 6.48, 22.726], [3.224, 8.874, 24.742], [4.213, 2.15, 18.735], [3.092, 0.081, 21.025], [1.552, 2.918, 19.084], [5.081, 8.448, 16.455], [1.478, 2.478, 24.317], [8.811, 6.561, 20.699], [4.977, 7.727, 24.315], [3.267, 2.612, 20.973], [4.85, 10.057, 19.282], [10.23, 5.064, 23.209], [3.228, 6.431, 24.684], [1.482, 6.475, 22.726], [10.226, 8.875, 24.739], [3.227, 10.312, 23.214], [8.875, 9.93, 15.619], [6.727, 6.434, 24.683], [6.728, 8.876, 24.741], [8.479, 1.232, 22.731], [2.863, 9.281, 19.299], [1.479, 3.945, 22.922], [6.439, 2.576, 20.423], [3.229, 3.625, 24.739], [3.228, 5.064, 23.209], [8.477, 7.73, 24.311], [4.979, 2.48, 24.313], [3.23, 1.183, 24.684], [8.381, 1.639, 20.552], [1.474, 1.225, 22.734], [6.656, 10.473, 21.038], [9.582, 5.967, 18.839], [6.728, 10.318, 23.216], [4.845, 1.752, 16.822], [0.258, 6.516, 16.507], [3.969, 4.568, 14.431], [8.478, 2.48, 24.318], [6.605, 2.778, 17.62], [8.734, 0.439, 19.079], [6.732, 1.185, 24.691], [6.049, 2.344, 15.225], [10.257, 2.575, 20.648], [1.428, 1.417, 20.627], [9.007, 6.689, 17.094], [8.489, 3.531, 19.537], [6.08, 8.53, 20.006], [6.236, 8.01, 18.052], [7.845, 3.083, 16.047], [1.697, 5.388, 18.988], [3.0, 5.15, 21.061], [0.867, 4.645, 14.371], [2.446, 3.751, 15.139], [7.145, 8.628, 15.494], [4.688, 4.769, 18.844], [7.522, 5.376, 17.502], [1.265, 0.051, 19.091], [5.111, 2.366, 12.998], [8.989, 4.881, 13.065], [4.788, 2.127, 10.909], [9.19, 8.581, 17.334], [10.334, 3.995, 19.131], [3.167, 3.956, 19.581], [8.812, 0.416, 11.337], [10.233, 0.086, 21.127], [5.808, 6.506, 15.117], [3.211, 7.093, 15.551], [8.483, 6.495, 15.21], [4.157, 6.56, 13.905], [0.196, 9.996, 14.823]]}, "run_times": ["melt and quench of 2 cells with the learned potential PET-MAD, 64 runs (170 atoms): 2,126 to 9,686 s each on 4 vCPUs (AMD EPYC, Intel Xeon).", "r²SCAN relaxation, 126 runs (170 atoms): 477 to 2,727 s each on 16 vCPUs (AMD EPYC, Intel Xeon).", "HSE06 single point, 4 runs (170 atoms): 732 to 1,342 s each on 16 vCPUs (AMD EPYC, Intel Xeon)."]}